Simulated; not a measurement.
{"formula": "CeFe2Si2", "space_group": "I4/mmm", "property": "magnetic ground state among collinear orders", "method": {"name": "r²SCAN", "program": "dft", "known_error": "On compounds of Ce, Yb and the actinides in our tests, it told rightly whether a magnet has a net moment or is an antiferromagnet in 29 of 41, and gave moments to 30 of 43 that have no magnetic order."}, "notes": ["The moments are spins alone, and a site's is that within a sphere whose radius is about 0.4 of its atom's shortest bond.", "The polarisation is averaged over about 0.1 eV.", "Moments that are too large can reverse the polarisation's sign, as they do in iron.", "r²SCAN leaves the 4f electron of trivalent Ce at the Fermi level, which can make an insulator a metal. A partly filled 4f shell has several states in r²SCAN, and a calculation can end in one that is up to 0.1 eV per atom above the lowest.", "In our tests r²SCAN made most magnetic metals' net moments too large, a few by over half. A weak moment can be several times too large, and even a large one may not be real.", "The moment on Ce is the spin alone, without the orbital moment, which opposes the spin and is usually larger."], "caution": "Some of these results are doubtful; see the notes after them.", "structure": {"cell": {"a": 3.941, "c": 10.59}, "sites": [["Ce", "2a", 0, 0, 0], ["Fe", "4d", 0, 0.5, 0.25], ["Si", "4e", 0, 0, 0.3832]], "relaxed_in": "r²SCAN", "starting_structure": "a calculated one from the Materials Project"}, "values": {"magnetic_order": "ferromagnetic", "kind_of_order_is_decided_in_this_method": true, "net_moment_μB_per_formula_unit": 5.95, "magnetisation_T": 0.84, "site_moments_μB": {"Ce": 0.69, "Fe": 2.7, "Si": -0.06}, "spin_polarisation_at_fermi_level_percent": 49, "list_of_orders": [{"order": "spins opposed in half of the Fe–Fe pairs at 2.85 Å, all at 4.96 Å and half of the Ce–Fe pairs at 3.20 Å", "energy_meV_per_magnetic_atom": -57}, {"order": "spins opposed in half of the Fe–Fe pairs at 2.85 Å, none at 4.96 Å and half of the Ce–Fe pairs at 3.20 Å", "energy_meV_per_magnetic_atom": -50}, {"order": "spins opposed in all of the Fe–Fe pairs at 2.85 Å, none at 4.96 Å and half of the Ce–Fe pairs at 3.20 Å", "energy_meV_per_magnetic_atom": -23}, {"order": "Ce opposed to Fe (spins opposed in none of the Fe–Fe pairs at 2.85 Å, none at 4.96 Å and all of the Ce–Fe pairs at 3.20 Å)", "energy_meV_per_magnetic_atom": -2.5}, {"order": "parallel spins (0.3 μB on Ce)", "energy_meV_per_magnetic_atom": 0}]}, "ground_state": {"method": "r²SCAN", "program": "dft", "energy_above_hull_meV_per_atom": 0}, "notes_on_the_results": {"notes": ["By their coarse meshes of k-points, the list's energies can be several meV off.", "This is the lowest state found from 21 collinear starts. The list's distances and energies, per Ce or Fe atom, are from rougher runs with fewer k-points, on one structure from earlier in the search, far from the final one. With the two compared states relaxed and with the full k-points, the best other state lies 16.9 meV per Ce or Fe atom higher. The list leaves out further states, from −5.7 up."]}}